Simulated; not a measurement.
{"formula": "Sr2CaAl2Ge2", "space_group": "Immm", "property": "orbital make-up of the electronic states", "method": {"name": "r²SCAN, with Löwdin's projections of the states", "program": "our DFT code", "known_error": "In our tests on 61 crystals, our DFT code and VASP agreed within 0.05 eV on a centre and 1 point on a share nine times in ten, but another choice of orbitals often changes a share by 10 to 60% of itself, and typically moves a centre by 0.1 eV, or by 0.3 for an early metal's d and 0.7 for a metal's p."}, "notes": ["Our DFT code projects the states on free atoms' orbitals, made orthogonal by Löwdin's method, and our own script averages over energy, so counts and shares are approximate.", "A shell's centre is the mean energy of the middle 80% of its filled states, over all its element's atoms, and its marks are the means around their 10% and 90% points. Its count includes its share of the bonds, so a formally empty shell has one too.", "Energies are from the Fermi level, and states are counted down to −17 eV. A shell may have gaps between its marks, so its centre is a mean and needn't be a level. Weight in a distant band can pull a mark far out, and the centre too.", "Densities of states are of both spins, and are converged to about 5%, except beside narrow peaks and in dips. Those at the Fermi level are averaged over about 0.1 eV, so beside a steep edge they take in its tail.", "The rest of the states lies in shells that aren't named, such as most elements' outer s, or in no orbital, as between the atoms. Most metals' empty p shells aren't projected on, so their neighbours' counts and shares take in part of that weight.", "The empty d shells of Sr and Ca are projected on for the shares, and not for the counts.", "The d shells of Sr and Ca are wide enough to take in part of the neighbours' states, so their weight at the Fermi level can be too high."], "values": {"filled_shells": {"Al 3p": {"electrons_per_atom": 2.5, "centre_eV": -2.84, "lower_mark_eV": -7.9, "upper_mark_eV": -0.7}, "Ge 4s": {"electrons_per_atom": 1.5, "centre_eV": -8.59, "lower_mark_eV": -9.5, "upper_mark_eV": -4.5}, "Ge 4p": {"electrons_per_atom": 3.8, "centre_eV": -2.23, "lower_mark_eV": -4.5, "upper_mark_eV": -1.1}}, "states_at_the_fermi_level_per_eV_per_atom": 0.27, "mean_states_per_eV_per_atom_in_ranges_from_the_fermi_level": {"−1.5 to 0 eV": 0.39, "−0.3 to 0 eV": 0.24, "0 to 0.3 eV": 0.27, "0 to 1.5 eV": 0.5}, "shares_at_the_fermi_level_percent": {"Sr 4d": 30, "Al 3p": 23, "Ca 3d": 23, "Ge 4p": 13, "the rest": 10}, "states_at_the_fermi_level_per_eV_per_atom_of_its_element": {"Sr 4d": 0.29, "Ca 3d": 0.44, "Al 3p": 0.22, "Ge 4s": 0.003, "Ge 4p": 0.12}}, "structure": {"cell": {"a": 4.183, "b": 4.761, "c": 19.197}, "sites": [["Sr", "4i", 0, 0, 0.1836], ["Ca", "2b", 0, 0.5, 0.5], ["Al", "4j", 0.5, 0, 0.4348], ["Ge", "4i", 0, 0, 0.3607]], "relaxed_in": "r²SCAN", "starting_structure": "a calculated one from the Open Quantum Materials Database"}, "ground_state": {"method": "r²SCAN", "program": "our DFT code", "energy_above_hull_meV_per_atom": 23, "magnetic_order": "none"}, "notes_on_the_results": {"notes": ["Within 1.5 eV of the Fermi level the density of states, per eV and atom and averaged over about 0.1 eV, is highest (0.83) at −1.35 eV. It stays above half of that from −2.98 to −1.02 eV, which reaches beyond those 1.5 eV. Within 1.5 eV of the Fermi level it is lowest (0.19) at −0.30 eV."]}, "run_times": {"this_property": ["Our DFT code, r²SCAN single point with density of states, 2 runs (7 atoms, 9×9×9 k-mesh, 16×16×16 k-mesh for the density of states): 32 to 37 s each on 16 vCPUs (AMD EPYC).", "Of these, the runs added for the analysis of the shells (methods run: r²SCAN) used 8.5 vCPU-minutes.", "Of these, the runs added for the analysis of the Fermi level (methods run: r²SCAN) used 9.9 vCPU-minutes.", "A calculation may also rest on runs that weren't added for it."]}}